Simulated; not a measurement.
{"formula": "K2C2O4·H2O", "space_group": "C2/c", "property": "dielectric response", "method": {"name": "r²SCAN perturbation theory, at 0 K", "program": "dft"}, "notes": ["Harmonic stretches of bonds to H lie several per cent above the real ones.", "Any group that turns in the real crystal, and would add to the static permittivity, is held here in one orientation.", "The indices and the reflectance, at normal incidence, hold well below the gap and above the vibrations, and the polarisability is by Clausius and Mossotti's relation. A single permittivity is a mean over directions, and the single index and the reflectance follow from the mean electronic permittivity. The principal indices are listed lowest first, and the birefringence is their spread.", "Tensors have x along a and y in the plane of a and b, and a Born tensor is that of the atom at its site's listed position, with a row for each direction of the field. An element's sites are numbered in the structure's order.", "The listed frequencies are harmonic, at Γ and transverse, with each degenerate set given once. Stability away from Γ wasn't calculated.", "The remaining notes are on the crystal's structure and ground state.", "The gap in r²SCAN is typically 20 to 30% too narrow, by our tests."], "values": {"static_permittivity": 5.22, "electronic_permittivity": 2.27, "ionic_permittivity": 2.95, "refractive_index": 1.51, "principal_refractive_indices": [1.453, 1.501, 1.565], "birefringence": 0.112, "reflectance_below_the_gap": 0.041, "electronic_polarisability_Å3_per_formula_unit": 9.89, "static_permittivity_tensor": [[6.67, 0, 0.04], [0, 4.32, 0], [0.04, 0, 4.68]], "electronic_permittivity_tensor": [[2.38, 0, -0.13], [0, 2.25, 0], [-0.13, 0, 2.17]], "born_charges_e": [{"site": "K", "mean": 1.17, "tensor": [[1.13, -0.1, 0.05], [-0.06, 1.19, 0.11], [0.04, 0.05, 1.18]]}, {"site": "H", "mean": 0.63, "tensor": [[0.81, -0.39, -0.42], [-0.26, 0.43, 0.2], [-0.36, 0.27, 0.65]]}, {"site": "C", "mean": 1.4, "tensor": [[1.99, 0.86, -0.27], [0.8, 1.44, 0.31], [-0.35, 0.31, 0.77]]}, {"site": "O1", "mean": -1.19, "tensor": [[-1.4, 0, 0.42], [0, -0.91, 0], [0.34, 0, -1.27]]}, {"site": "O2", "mean": -1.36, "tensor": [[-2.01, -0.12, 0.57], [-0.36, -1.03, 0.02], [0.44, -0.16, -1.04]]}, {"site": "O3", "mean": -1.25, "tensor": [[-1.22, -0.6, -0.13], [-0.33, -1.58, -0.34], [0.06, -0.24, -0.94]]}], "infrared_active_frequencies_cm-1": [61, 63, 94, 120, 121, 126, 134, 138, 163, 166, 171, 172, 213, 224, 355, 362, 511, 518, 695, 755, 767, 830, 841, 1329, 1342, 1608, 1611, 1684, 3335, 3346], "permittivity_that_each_adds": [0.13, 0.0, 0.42, 0.0, 0.35, 0.06, 0.16, 0.07, 0.47, 0.18, 0.22, 0.3, 0.22, 0.0, 0.02, 0.0, 0.03, 0.02, 0.07, 0.01, 0.01, 0.04, 0.0, 0.03, 0.01, 0.03, 0.06, 0.0, 0.01, 0.03], "other_optical_frequencies_cm-1": [86, 86, 103, 110, 111, 122, 124, 140, 142, 156, 156, 164, 177, 204, 226, 471, 471, 574, 575, 718, 817, 820, 873, 875, 886, 887, 1433, 1433, 1614, 1619, 1688, 3333, 3375], "highest_polar_longitudinal_frequency_cm-1": 3407}, "structure": {"cell": {"a": 8.907, "b": 6.318, "c": 10.511, "beta": 109.75}, "sites": [["K", "8f", 0.1365, 0.1603, 0.1346], ["H", "8f", 0.0354, 0.4168, 0.691], ["C", "8f", 0.2302, 0.3244, 0.5523], ["O", "4e", 0, 0.4891, 0.25], ["O", "8f", 0.1167, 0.2665, 0.5904], ["O", "8f", 0.1857, 0.0139, 0.4084]], "relaxed_in": "r²SCAN", "starting_structure": "a calculated one from the Materials Project"}, "ground_state": {"method": "r²SCAN", "program": "dft", "energy_above_hull_meV_per_atom": 46, "magnetic_order": "none"}, "notes_on_the_results": {"notes": ["Of the 2.95 that the ions add to the mean permittivity, 0.47 comes from the vibration at 163 cm⁻¹ (kinetic energy 48% K and 42% O), 0.42 from that at 94 cm⁻¹ (83% O and 12% K) and 0.35 from that at 121 cm⁻¹ (63% O and 29% K). The lowest vibration that adds 0.1 or more is at 61 cm⁻¹ (47% O, 37% K and 15% C), and adds 0.13. The polar vibrations' mean frequency, weighted by what each adds and taken over inverse squares, is 131 cm⁻¹.", "The lowest optical vibration's kinetic energy is 47% O, 37% K and 15% C, and the highest one's 92% H.", "The structure's symmetry forbids piezoelectricity."], "on_the_method": {"known_error": "In our tests against measurements, in r²SCAN, electronic permittivities of main-group and closed-shell compounds were typically 4% too high (65 crystals), and static ones under 20 were 4% off (85, mostly measured at room temperature), but no tested crystal was molecular or hydrogen-bonded."}}, "run_times": {"this_property": ["r²SCAN DFPT Γ-point phonons, permittivity and Born charges with their ground state (22 atoms, 36 k-points, further k-points of its own for the field's response): 28 s on 16 vCPUs (AMD EPYC)."]}}